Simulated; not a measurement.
{"formula": "Sc4Te4Se", "space_group": "C2/m", "property": "optical response and colour of a metal", "method": {"name": "r²SCAN+rVV10", "program": "dft", "known_error": "In our tests on 21 metals, its reflectance near 633 nm missed the measured one by 4 percentage points in the median, but by 19 to 28 in copper, TiN and AuAl₂, and in an earlier test by 38 in VN."}, "notes": ["The spectrum is that of independent particles, without local fields or spin–orbit coupling. The free electrons' damping isn't calculated, but taken as 0.1 eV. The transitions between bands are smeared by 0.1 eV, and their lifetimes, which would smooth peaks and dips, are left out.", "A reflectance is a flat surface's at normal incidence, and the colour is that of its mirror reflection in daylight. They and ε are means over polarisations. The film is free-standing and has that mean ε, and the sunlight is AM1.5G. The sphere is far smaller than the wavelength, and a value for a range is a mean over photon energy. The dip is the lowest clear local minimum from 390 to 750 nm, and its place is only rough.", "The lowest plasmon is taken as the first energy at which ε₁ rises through zero with an ε₂ under 2, or under 5 if that zero is sharp. The strongest peak of energy loss can lie far higher. Over 8 eV ε₁ often grazes zero, so the plasmon can be many eV wide, and another zero could have counted. Its energy hasn't been tested against measurement."], "structure": {"cell": {"a": 13.486, "b": 4.03, "c": 9.951, "beta": 120.02}, "sites": [["Sc", "4i", 0.1933, 0, 0.2946], ["Sc", "4i", 0.4088, 0, 0.0919], ["Te", "4i", 0.1946, 0, 0.7972], ["Te", "4i", 0.4024, 0, 0.5967], ["Se", "2a", 0, 0, 0]], "relaxed_in": "r²SCAN+rVV10", "starting_structure": "a calculated one from the Alexandria database"}, "values": {"unscreened_plasma_energy_of_free_electrons_eV": 2.85, "least_unscreened_plasma_energy_over_polarisations_eV": 2.22, "polarisation_of_plasmon_and_onset": "in the direction in which the crystal conducts best", "lowest_plasmon_eV": 17.3, "interband_onset_eV": null, "reflectance_percent": {"450 nm": 30, "550 nm": 34, "633 nm": 31, "650 nm": 31}, "permittivity_at_633_nm": {"ε1": 7.8, "ε2": 7.2}, "dip_in_reflectance": {"wavelength_nm": 440, "reflectance_percent": 30}, "interband_ε2": {"0.5 eV": 6.4, "0.75 eV": 9.9, "1 eV": 11, "1.25 eV": 5.2, "1.5 eV": 5.5, "2 eV": 7.4, "3 eV": 7.1, "5 eV": 7.1}, "colour_CIELAB": {"L*": 64, "a*": -4, "b*": 4, "C*": 5}, "sunlight_absorbed_by_an_opaque_piece_percent": 65, "daylight_through_a_10_nm_film_percent": 44, "width_of_hyperbolic_range_eV": 0.0, "absorption_of_a_small_sphere_in_water_um2_per_um3": {"400 to 700 nm": 13, "700 to 1350 nm": 9.5}, "mean_interband_ε2_from_800_to_2500_nm": 8.0}, "ground_state": {"method": "r²SCAN+rVV10", "program": "dft", "energy_above_hull_meV_per_atom": 33, "magnetic_order": "none"}, "notes_on_the_results": {"notes": ["The free electrons' plasma energy is 2.85 eV (3.2 along b, 3.0 at 57° from c and 2.2 at 27° from a). The plasmon is given for light polarised in the direction in which the crystal conducts best. That polarisation's ε₁ first rises through zero at 1.10 eV, but with an ε₂ of 4.8 that is too damped to count as a plasmon. With such a loss a zero counts only if its width is under a fifth of its energy, and this one's width is 0.66 eV. The lowest zero that is sharp, or has little loss, is the plasmon at 17.30 eV.", "Up to 8 eV, the mean ε₂ of the transitions between bands has local peaks of 12 at 0.9 eV, 8.9 at 2.3 eV and 10 at 4.1 eV. For light polarised in the direction in which the crystal conducts best, the ε₂ of the transitions between bands is already over 1 at 0.3 eV, the lowest energy that is looked at, so no onset is given. A clear window, in which it stays under 1 just above the plasmon, is looked for only where the plasmon lies under 5 eV.", "At 633 nm, depending on the polarisation, the reflectance runs from 30 to 33%, a contrast of 3 points.", "Between 0.5 and 5 eV, a small sphere of it in water absorbs with its most prominent peak at 1.12 eV, where its cross-section for each volume is 13 μm² per μm³ and ε is −0.88 + 6.8i for the polarisation that absorbs most. By 5 eV that cross-section has risen further, to 46. The sphere's plasmon needs ε₁ near −3.5 and a small ε₂.", "From 0.46 eV to 1.19 eV, ε₁ is negative for one polarisation and positive for another, and that is the widest of several such stretches. But to count as hyperbolic it has to be larger in size than ε₂ in both, and no such range is 0.05 eV wide. Within that stretch it comes nearest at 0.76 eV, where ε is −11 + 4.4i along b and 12 + 16i at 21° from c."]}, "run_times": {"this_property": ["r²SCAN+rVV10 single point with independent-particle optics (9 atoms, 288 k-points, 85 empty bands): 14 min on 16 vCPUs (Intel Xeon)."]}}